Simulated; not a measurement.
{"material": "amorphous SiO₂/largely crystalline HfO₂ with an oxide layer of 75% Gd and 25% Ba", "family": "dipole layers between amorphous silica and largely crystalline hafnia", "design": {"dopant": "Ba", "codopant": "Gd", "share": 75}, "added_cations_1e14_per_cm2": {"Ba": 1.81, "Gd": 5.44}, "method": "Learned potentials made this structure. NEP89 quenched the two films, and PET-MAD relaxed them, and then, with every mass set to 25 u, melted the middle of the stack at 5000 K, held it at 3200 K for 4.5 ps, cooled it to 1400 K in 9 ps and then to 100 K, and relaxed it. r²SCAN in VASP at 420 eV (PAW, Γ point, dipole correction) then relaxed it for up to 12 steps, towards 0.12 eV/Å. Atoms tagged 0 stayed where the potentials put them, and those tagged 2 moved as one body. A threshold shift is the vacuum step of a blank, which is the same stack with a layer of HfO₂, less this stack's. The learned potential is poor for open 4f shells, so it melted Y in place of Gd, and only the DFT relaxation tells the two apart. There Gd is trivalent, with its 4f electrons held in the core, so their levels are left out of the gap. Our DFT code has no PAW file of Eu, Gd or Yb with 4f in the core, so VASP calculated these cells. The undoped ones are our DFT code's.", "check_against_measurements": "This method missed its check: for six elements, differences between mean shifts were 0.32 V off, where 0.25 was allowed and predicting no change gives 0.44. That supports a large change's direction, and not its size. The other quantities are unchecked. No measured shift was compared for Ba. Measured with Gd alone, in other stacks: about −0.35 V from a cap of unknown dose, though +0.11 V without the gate's silicon overlayer (Caraveo-Frescas et al., Applied Physics Letters, 2012).", "limits": "There is no silicon channel, gate metal or fixed charge, and the layer was put at the interface by hand. The potentials have no explicit long-range electrostatics. PET-MAD's energies favour large dipoles more than r²SCAN's do, so it probably exaggerates differences between layers. The slab's free faces can set its gap. The melt's height is fixed by an assumed volume for each oxide, which the added thickness mostly repeats.", "note": "This is one small glass. Its step scatters from glass to glass by 0.6 to 1.2 V, depending on the layer, so only the mean of many is a prediction. A state's shares are of its weight inside VASP's PAW spheres, and another division would give other shares.", "zero_of_the_shifts": "The blank only adds HfO₂ to HfO₂, which should shift nothing, yet its vacuum step lies 0.26 ± 0.05 V from that of the stack with no layer, for an unknown cause. So the zero of these shifts is unsure by about that much, and those from the blank were mostly more negative than the measured ones.", "threshold_shift_of_all_cells_V": {"mean": -0.857, "standard_error": 0.074, "cells": 128, "mean_from_the_stack_with_no_layer": -0.592}, "r2SCAN": {"vacuum_step_hafnia_less_silica_eV": -0.664, "slab_gap_eV": 3.827, "highest_filled_state_shares": {"O": 0.95, "Si": 0.0, "Hf": 0.01, "Gd": 0.03, "Ba": 0.0}, "lowest_empty_state_shares": {"O": 0.13, "Si": 0.0, "Hf": 0.86, "Gd": 0.0, "Ba": 0.0}, "threshold_shift_V": -1.339, "largest_force_left_eV_per_angstrom": 0.075, "dopants": {"Ba": {"effective_coordination_number": 6.21, "oxygen_bond_angstrom": 2.756, "share_of_its_oxygens_on_Si": 0.85, "share_of_its_oxygens_on_Hf": 0.0}, "Gd": {"effective_coordination_number": 5.9, "oxygen_bond_angstrom": 2.326, "share_of_its_oxygens_on_Si": 0.54, "share_of_its_oxygens_on_Hf": 0.46}}, "Si_O_Si_bridges": 42, "oxygens_on_one_Si": 13, "O_O_bonds": 0}, "structure_from_the_learned_potentials": {"cell_angstrom": [10.5, 10.5, 30.0], "elements": "O O Si O Si Si Si O O O O Si O O O O O O O Si O Si O Si O Si Si O O Si O Si O O O O O Si O O Si O Si Si O O Si O O O O Si Si O O O Si O Si O O O O O O O O Si O Si Si O Hf O O Hf O Hf O O Hf O Hf O O O O O Hf Hf O O Hf O O O O Hf O O Hf O O O O O O O Hf Hf O O O O Hf O Hf O Hf Hf O O Hf Hf Hf O O Hf O O Hf O Hf O O O O Hf O Hf O O O O O O O Gd Gd O Ba O Gd O Gd Gd O O O O O Ba Gd", "tags": "0111000110110110100101010110110110111100010001011111101100011000100111012211111112222121122112112121121111221221212222211222112122222111221121211111111111111111111", "positions_angstrom": [[1.367, 3.552, 9.247], [1.284, 5.639, 11.233], [6.945, 4.774, 9.721], [3.492, 3.29, 14.674], [2.68, 0.043, 7.452], [1.785, 3.06, 7.75], [7.221, 2.867, 6.135], [6.156, 0.794, 13.403], [9.091, 9.851, 11.252], [1.906, 1.447, 7.684], [6.571, 9.254, 11.822], [5.581, 9.806, 13.08], [5.672, 4.278, 8.839], [1.514, 3.582, 17.51], [5.723, 8.64, 14.17], [3.459, 10.0, 8.798], [5.962, 3.271, 12.455], [0.466, 3.497, 6.825], [2.461, 7.602, 8.777], [1.466, 9.893, 15.95], [6.526, 1.433, 5.734], [0.396, 5.314, 15.297], [8.234, 2.994, 7.488], [7.504, 10.117, 10.761], [9.153, 5.465, 6.758], [6.425, 4.863, 12.444], [7.191, 1.329, 16.347], [6.089, 9.77, 6.968], [6.909, 1.106, 10.949], [6.802, 1.879, 12.393], [8.081, 5.749, 9.076], [0.12, 9.192, 11.106], [10.26, 3.564, 11.339], [5.876, 3.805, 6.348], [2.722, 8.981, 15.429], [0.085, 7.765, 11.876], [6.2, 5.522, 10.976], [1.25, 4.022, 10.904], [10.291, 7.312, 8.071], [7.688, 7.738, 7.546], [4.943, 3.433, 7.659], [2.356, 7.842, 12.927], [8.811, 6.591, 7.878], [9.366, 3.856, 6.605], [3.839, 0.305, 6.304], [3.661, 8.467, 10.909], [5.399, 0.698, 6.7], [2.204, 3.372, 12.104], [8.09, 4.816, 12.656], [5.754, 5.683, 13.622], [1.011, 3.94, 14.596], [1.237, 6.584, 12.632], [8.738, 3.58, 11.756], [5.242, 8.067, 8.758], [7.84, 3.59, 10.387], [0.032, 9.334, 15.42], [3.756, 8.474, 9.329], [8.5, 3.417, 5.216], [6.584, 8.789, 8.136], [2.578, 5.568, 13.436], [3.974, 10.024, 12.805], [1.533, 9.385, 7.155], [3.312, 3.668, 7.448], [7.314, 9.8, 9.184], [8.135, 2.448, 15.602], [0.505, 9.265, 9.548], [5.182, 1.82, 7.891], [2.8, 9.179, 12.098], [8.374, 2.255, 12.63], [2.41, 3.928, 13.689], [1.046, 8.33, 8.334], [1.424, 9.986, 11.774], [8.375, 9.542, 23.25], [4.877, 0.478, 24.777], [9.609, 4.735, 16.072], [1.386, 10.347, 19.456], [1.212, 9.2, 21.132], [4.957, 5.125, 19.448], [8.34, 9.236, 21.138], [5.092, 9.239, 21.064], [10.202, 2.532, 20.592], [10.122, 5.41, 22.968], [1.37, 4.291, 23.254], [3.125, 0.154, 22.965], [3.123, 5.401, 22.959], [1.175, 6.284, 16.426], [10.125, 0.159, 22.957], [1.45, 1.42, 20.904], [1.237, 4.996, 18.847], [6.624, 6.877, 24.35], [1.372, 0.476, 24.778], [3.806, 3.552, 18.808], [4.821, 10.37, 19.398], [1.37, 2.918, 24.728], [1.239, 6.606, 20.766], [3.087, 1.009, 18.954], [4.869, 2.92, 24.732], [8.32, 5.152, 19.533], [3.122, 2.876, 22.772], [6.64, 6.321, 18.998], [6.579, 2.48, 20.681], [8.372, 5.73, 24.784], [3.058, 8.911, 19.443], [10.024, 6.303, 18.883], [8.364, 6.66, 20.908], [4.857, 6.673, 20.81], [10.123, 8.133, 22.771], [6.623, 8.131, 22.767], [6.665, 7.863, 20.594], [10.124, 6.88, 24.356], [4.874, 5.728, 24.773], [4.865, 4.018, 21.126], [10.125, 2.883, 22.77], [8.42, 4.0, 21.158], [3.125, 6.875, 24.347], [3.124, 8.127, 22.763], [10.125, 1.626, 24.352], [6.625, 0.158, 22.96], [6.625, 1.624, 24.355], [3.16, 2.54, 20.515], [8.445, 1.494, 20.82], [8.375, 0.476, 24.778], [1.374, 9.541, 23.249], [3.124, 1.624, 24.356], [10.072, 7.777, 20.691], [10.327, 1.11, 19.04], [8.373, 8.172, 24.723], [2.996, 7.506, 20.787], [4.873, 8.169, 24.721], [8.376, 2.918, 24.726], [4.873, 4.287, 23.253], [6.625, 5.406, 22.962], [8.374, 4.293, 23.255], [6.962, 8.999, 18.931], [7.176, 10.326, 15.738], [6.507, 0.954, 19.354], [1.376, 8.17, 24.722], [4.875, 9.541, 23.249], [4.763, 1.463, 20.951], [8.383, 0.053, 19.353], [1.376, 5.729, 24.779], [8.312, 1.096, 17.598], [6.619, 2.879, 22.774], [1.421, 3.957, 20.634], [6.683, 3.851, 19.166], [5.702, 1.981, 16.629], [0.187, 6.305, 13.927], [10.075, 2.494, 16.845], [3.405, 2.364, 16.739], [9.789, 3.743, 18.939], [8.676, 8.504, 13.891], [3.069, 6.149, 18.935], [3.19, 7.949, 17.378], [4.801, 6.895, 16.305], [10.062, 7.826, 17.133], [6.39, 8.565, 16.652], [4.682, 9.54, 17.588], [8.212, 7.431, 16.191], [9.931, 9.034, 19.104], [1.392, 9.35, 17.55], [1.589, 1.018, 16.103], [7.022, 4.708, 15.792], [4.132, 7.049, 14.296]]}, "structure_after_r2SCAN": {"cell_angstrom": [10.5, 10.5, 30.0], "elements": "O O Si O Si Si Si O O O O Si O O O O O O O Si O Si O Si O Si Si O O Si O Si O O O O O Si O O Si O Si Si O O Si O O O O Si Si O O O Si O Si O O O O O O O O Si O Si Si O Hf O O Hf O Hf O O Hf O Hf O O O O O Hf Hf O O Hf O O O O Hf O O Hf O O O O O O O Hf Hf O O O O Hf O Hf O Hf Hf O O Hf Hf Hf O O Hf O O Hf O Hf O O O O Hf O Hf O O O O O O O Gd Gd O Ba O Gd O Gd Gd O O O O O Ba Gd", "tags": "0111000110110110100101010110110110111100010001011111101100011000100111012211111112222121122112112121121111221221212222211222112122222111221121211111111111111111111", "positions_angstrom": [[1.367, 3.552, 9.247], [1.246, 5.589, 11.156], [6.95, 4.775, 9.71], [3.529, 3.193, 14.541], [2.68, 0.043, 7.452], [1.785, 3.06, 7.75], [7.221, 2.867, 6.135], [6.025, 0.847, 13.312], [9.058, 9.844, 11.228], [1.906, 1.447, 7.684], [6.52, 9.299, 11.784], [5.514, 9.828, 13.038], [5.672, 4.278, 8.839], [1.577, 3.383, 17.369], [5.649, 8.614, 14.07], [3.459, 10.0, 8.798], [5.949, 3.312, 12.375], [0.466, 3.497, 6.825], [2.461, 7.602, 8.777], [1.455, 9.684, 15.76], [6.526, 1.433, 5.734], [0.45, 5.174, 15.169], [8.234, 2.994, 7.488], [7.482, 10.147, 10.749], [9.153, 5.465, 6.758], [6.467, 4.88, 12.407], [7.256, 1.156, 16.14], [6.089, 9.77, 6.968], [6.881, 1.138, 10.885], [6.745, 1.899, 12.332], [8.081, 5.749, 9.076], [0.079, 9.177, 11.095], [10.267, 3.488, 11.326], [5.876, 3.805, 6.348], [2.724, 8.782, 15.242], [0.034, 7.71, 11.795], [6.231, 5.562, 10.951], [1.24, 3.973, 10.869], [10.291, 7.312, 8.071], [7.688, 7.738, 7.546], [4.943, 3.433, 7.659], [2.306, 7.761, 12.808], [8.811, 6.591, 7.878], [9.366, 3.856, 6.605], [3.839, 0.305, 6.304], [3.66, 8.492, 10.903], [5.399, 0.698, 6.7], [2.234, 3.295, 11.997], [8.129, 4.808, 12.6], [5.837, 5.688, 13.602], [1.019, 3.794, 14.46], [1.199, 6.519, 12.546], [8.744, 3.546, 11.722], [5.242, 8.067, 8.758], [7.85, 3.583, 10.346], [0.031, 9.105, 15.225], [3.756, 8.474, 9.329], [8.5, 3.417, 5.216], [6.584, 8.789, 8.136], [2.555, 5.472, 13.336], [3.896, 10.034, 12.792], [1.533, 9.385, 7.155], [3.312, 3.668, 7.448], [7.314, 9.8, 9.184], [8.196, 2.35, 15.519], [0.505, 9.265, 9.548], [5.182, 1.82, 7.891], [2.747, 9.157, 12.088], [8.323, 2.238, 12.595], [2.432, 3.828, 13.58], [1.046, 8.33, 8.334], [1.365, 9.961, 11.794], [8.414, 9.179, 23.014], [4.916, 0.114, 24.542], [9.67, 4.677, 16.004], [1.403, 10.063, 19.276], [1.22, 8.869, 20.914], [5.016, 4.803, 19.258], [8.372, 8.906, 20.909], [5.13, 8.897, 20.851], [10.231, 2.209, 20.399], [10.162, 5.047, 22.733], [1.41, 3.928, 23.018], [3.164, -0.209, 22.73], [3.163, 5.038, 22.724], [1.312, 6.124, 16.243], [10.164, -0.204, 22.722], [1.472, 1.104, 20.716], [1.252, 4.735, 18.753], [6.664, 6.514, 24.115], [1.412, 0.113, 24.543], [3.877, 3.238, 18.627], [4.811, 10.089, 19.242], [1.41, 2.555, 24.493], [1.277, 6.291, 20.534], [3.083, 0.727, 18.786], [4.909, 2.556, 24.496], [8.361, 4.842, 19.356], [3.162, 2.512, 22.536], [6.693, 5.99, 18.787], [6.611, 2.147, 20.465], [8.411, 5.366, 24.549], [3.082, 8.626, 19.28], [10.053, 6.023, 18.715], [8.393, 6.345, 20.7], [4.917, 6.349, 20.592], [10.163, 7.769, 22.536], [6.663, 7.768, 22.532], [6.708, 7.545, 20.366], [10.164, 6.517, 24.121], [4.913, 5.365, 24.538], [4.91, 3.683, 20.913], [10.164, 2.52, 22.535], [8.456, 3.661, 20.946], [3.164, 6.511, 24.111], [3.163, 7.764, 22.528], [10.165, 1.263, 24.116], [6.665, -0.205, 22.725], [6.664, 1.261, 24.12], [3.183, 2.23, 20.319], [8.48, 1.178, 20.591], [8.415, 0.113, 24.542], [1.413, 9.178, 23.014], [3.164, 1.261, 24.121], [10.102, 7.47, 20.469], [10.36, 0.828, 18.836], [8.413, 7.808, 24.488], [3.051, 7.167, 20.57], [4.913, 7.806, 24.486], [8.415, 2.555, 24.49], [4.913, 3.923, 23.018], [6.664, 5.042, 22.726], [8.414, 3.93, 23.02], [7.005, 8.684, 18.711], [7.266, 10.211, 15.385], [6.529, 0.617, 19.175], [1.416, 7.807, 24.487], [4.915, 9.177, 23.014], [4.779, 1.144, 20.738], [8.41, -0.251, 19.144], [1.416, 5.366, 24.544], [8.326, 0.773, 17.395], [6.658, 2.516, 22.539], [1.464, 3.638, 20.494], [6.739, 3.531, 18.979], [5.756, 1.756, 16.44], [0.173, 6.184, 13.827], [10.156, 2.257, 16.692], [3.464, 2.116, 16.564], [9.856, 3.466, 18.783], [8.599, 8.293, 13.714], [3.114, 5.83, 18.79], [3.161, 7.674, 17.214], [4.854, 6.724, 16.166], [10.044, 7.548, 16.922], [6.385, 8.484, 16.438], [4.639, 9.372, 17.405], [8.162, 7.222, 15.978], [9.959, 8.744, 18.897], [1.404, 9.167, 17.36], [1.58, 0.813, 15.882], [7.06, 4.644, 15.768], [4.11, 6.963, 14.169]]}, "run_times": ["melt and quench of 2 cells with the learned potential PET-MAD, 64 runs (163 atoms): 2,073 to 5,103 s each on 4 vCPUs (AMD EPYC, Intel Xeon).", "r²SCAN relaxation in VASP, 128 runs (163 atoms): 1,079 to 4,768 s each on 16 vCPUs (AMD EPYC, Intel Xeon).", "HSE06 single point in VASP, 4 runs (163 atoms): 1,829 to 2,457 s each on 16 vCPUs (AMD EPYC, Intel Xeon)."]}